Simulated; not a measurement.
{"material": "amorphous SiO₂/largely crystalline HfO₂ with an oxide layer of Bi", "family": "dipole layers between amorphous silica and largely crystalline hafnia", "design": {"dopant": "Bi", "codopant": null, "share": 50}, "added_cations_1e14_per_cm2": {"Bi": 7.26}, "method": "Learned potentials made this structure. NEP89 quenched the two films, and PET-MAD relaxed them, and then, with every mass set to 25 u, melted the middle of the stack at 5000 K, held it at 3200 K for 4.5 ps, cooled it to 1400 K in 9 ps and then to 100 K, and relaxed it. r²SCAN at 500 eV (PAW, Γ point, dipole correction) then relaxed it for up to 12 steps, towards 0.12 eV/Å. Atoms tagged 0 stayed where the potentials put them, and those tagged 2 moved as one body. The undoped stacks' and crystalline oxides' values were calculated beforehand in the DFT code, with the same PAW files. A threshold shift is the vacuum step of a blank, which is the same stack with a layer of HfO₂, less this stack's.", "check_against_measurements": "This method missed its check: for six elements, differences between mean shifts were 0.32 V off, where 0.25 was allowed and predicting no change gives 0.44. That supports a large change's direction, and not its size. The other quantities are unchecked. No measured shift was compared for Bi.", "limits": "There is no silicon channel, gate metal or fixed charge, and the layer was put at the interface by hand. The potentials have no explicit long-range electrostatics. PET-MAD's energies favour large dipoles more than r²SCAN's do, so it probably exaggerates differences between layers. The slab's free faces can set its gap. The melt's height is fixed by an assumed volume for each oxide, which the added thickness mostly repeats.", "note": "This is one small glass. Its step scatters from glass to glass by 0.6 to 1.2 V, depending on the layer, so only the mean of many is a prediction. A state's shares are as the DFT code divides it among the atoms, and another division would give other shares.", "zero_of_the_shifts": "The blank only adds HfO₂ to HfO₂, which should shift nothing, yet its vacuum step lies 0.26 ± 0.05 V from that of the stack with no layer, for an unknown cause. So the zero of these shifts is unsure by about that much, and those from the blank were mostly more negative than the measured ones.", "threshold_shift_of_all_cells_V": {"mean": -0.673, "standard_error": 0.064, "cells": 128, "mean_from_the_stack_with_no_layer": -0.408}, "r2SCAN": {"vacuum_step_hafnia_less_silica_eV": -1.109, "slab_gap_eV": 3.258, "highest_filled_state_shares": {"O": 0.77, "Si": 0.03, "Hf": 0.01, "Bi": 0.19}, "lowest_empty_state_shares": {"O": 0.47, "Si": 0.0, "Hf": 0.16, "Bi": 0.37}, "threshold_shift_V": -0.518, "largest_force_left_eV_per_angstrom": 0.081, "dopants": {"Bi": {"effective_coordination_number": 4.03, "oxygen_bond_angstrom": 2.219, "share_of_its_oxygens_on_Si": 0.29, "share_of_its_oxygens_on_Hf": 0.67}}, "Si_O_Si_bridges": 43, "oxygens_on_one_Si": 10, "O_O_bonds": 0}, "structure_from_the_learned_potentials": {"cell_angstrom": [10.5, 10.5, 30.0], "elements": "O O O Si O Si Si Si O O O O O O Si O Si Si O O O O O O Si O Si O O Si Si Si O Si O O O Si Si O O O O O O O O Si O O O Si O Si O O O O O O Si O Si O Si O Si O Si O Si O O O O O O O Hf O O O O O O Hf Hf Hf O Hf O Hf O O Hf O O O O O O O O O O Hf O O Hf O O O O Hf O Hf Hf O O O O Hf O Hf O O Hf O O O Hf Hf O O Hf Hf Hf Hf O Hf Hf O O Hf O Bi Bi Bi O O Bi Bi O O O O Bi O O O O Bi O Bi", "tags": "10100011111111100111100011000101010111110011101110101110000000100111000011211211212212221111122212121121122211221111222221211221111121222221222111111111111111111111", "positions_angstrom": [[5.95, 7.45, 12.134], [4.009, 0.845, 5.953], [0.809, 9.676, 12.1], [4.506, 9.771, 6.068], [3.148, 3.468, 6.42], [2.521, 4.906, 7.016], [3.47, 5.044, 9.968], [8.356, 3.067, 9.227], [3.391, 9.892, 11.256], [8.276, 6.852, 13.434], [1.894, 6.32, 18.912], [0.018, 6.234, 11.946], [2.014, 5.263, 10.61], [8.734, 9.365, 13.047], [7.221, 3.718, 14.194], [4.399, 2.02, 8.313], [7.486, 9.611, 6.259], [5.191, 2.572, 9.602], [10.366, 6.98, 17.056], [5.153, 1.473, 10.763], [5.629, 10.315, 12.659], [7.993, 0.663, 6.118], [10.472, 0.589, 6.502], [8.596, 8.468, 5.845], [4.95, 10.45, 11.223], [7.137, 5.896, 10.876], [9.773, 7.464, 6.4], [3.448, 8.718, 5.356], [9.188, 4.302, 8.53], [2.344, 9.147, 12.291], [3.411, 1.947, 7.015], [7.066, 6.268, 12.507], [0.634, 7.739, 5.511], [9.074, 2.373, 12.158], [2.069, 1.305, 7.673], [2.379, 7.49, 12.131], [7.548, 4.289, 19.458], [9.703, 9.804, 11.823], [8.627, 8.261, 14.215], [9.318, 0.852, 11.67], [2.666, 6.396, 6.308], [0.243, 10.16, 8.898], [9.35, 8.874, 10.518], [4.275, 3.705, 10.29], [10.376, 2.936, 12.938], [9.349, 5.873, 6.328], [5.793, 9.659, 10.076], [1.324, 6.634, 11.157], [1.135, 7.72, 9.954], [8.902, 1.745, 8.396], [6.704, 3.053, 9.185], [9.834, 4.478, 7.041], [4.356, 6.166, 10.685], [0.686, 7.76, 15.913], [8.778, 3.154, 10.774], [1.863, 9.152, 7.196], [10.144, 7.732, 7.977], [6.03, 9.548, 5.486], [9.42, 3.087, 6.236], [0.948, 4.583, 7.19], [9.185, 1.55, 6.796], [3.348, 5.159, 8.374], [5.797, 6.835, 10.545], [7.209, 9.273, 7.822], [2.166, 7.961, 6.082], [2.29, 4.553, 13.656], [10.437, 8.605, 9.32], [7.744, 2.562, 13.134], [1.078, 0.036, 7.558], [4.611, 9.432, 7.665], [5.838, 8.989, 8.62], [5.655, 7.423, 9.008], [10.045, 8.466, 14.986], [0.765, 1.618, 18.546], [1.7, 4.297, 24.591], [5.659, 0.753, 20.985], [0.756, 7.84, 20.985], [4.138, 0.788, 24.641], [1.648, 9.543, 20.514], [8.042, 1.18, 20.193], [1.735, 2.55, 22.635], [7.309, 6.999, 18.439], [1.698, 0.797, 24.588], [6.951, 7.791, 24.592], [7.474, 8.527, 15.307], [5.576, 4.291, 23.118], [0.328, 4.293, 23.116], [8.244, 6.04, 24.216], [0.814, 0.807, 15.789], [3.524, 7.433, 17.899], [0.005, 4.576, 18.329], [6.926, 8.611, 17.308], [4.094, 1.159, 14.86], [4.141, 4.29, 24.642], [5.576, 0.789, 23.119], [9.389, 0.793, 24.644], [1.358, 6.807, 14.788], [1.737, 9.541, 22.634], [8.694, 2.024, 17.562], [9.392, 4.292, 24.641], [5.473, 2.117, 18.671], [3.257, 9.026, 19.298], [9.708, 2.544, 22.826], [2.66, 3.586, 19.168], [8.836, 9.188, 19.901], [8.242, 9.54, 24.217], [9.712, 9.545, 22.828], [4.459, 2.54, 22.828], [9.498, 0.452, 19.017], [0.801, 4.216, 20.996], [6.986, 6.042, 22.632], [9.71, 6.042, 22.822], [0.318, 0.69, 20.93], [4.468, 0.365, 19.306], [6.122, 7.824, 20.979], [6.624, 2.673, 20.276], [8.241, 2.542, 24.219], [4.461, 9.539, 22.826], [6.987, 9.536, 22.635], [6.951, 4.294, 24.588], [1.7, 7.79, 24.585], [1.894, 4.385, 17.382], [1.737, 6.038, 22.629], [4.95, 2.007, 16.444], [0.745, 3.774, 15.845], [4.461, 6.039, 22.826], [0.325, 0.795, 23.118], [6.076, 9.662, 18.874], [2.877, 0.882, 20.435], [4.602, 6.251, 19.141], [7.121, 9.625, 20.607], [1.458, 2.387, 20.32], [9.392, 7.79, 24.638], [5.036, 8.097, 16.858], [0.328, 7.791, 23.113], [5.579, 7.789, 23.119], [2.992, 6.039, 24.214], [2.991, 2.541, 24.217], [4.141, 7.789, 24.642], [6.358, 6.046, 20.011], [2.992, 9.538, 24.216], [6.984, 2.54, 22.636], [6.948, 0.79, 24.588], [1.7, 0.106, 17.317], [6.329, 0.404, 16.309], [8.664, 4.163, 17.378], [1.929, 2.351, 14.634], [3.286, 6.189, 14.34], [3.062, 5.885, 16.594], [8.661, 9.924, 17.392], [0.011, 4.995, 13.779], [4.836, 9.73, 14.477], [5.531, 4.305, 20.988], [0.631, 9.588, 18.754], [6.189, 3.139, 15.313], [3.188, 3.074, 16.418], [2.784, 5.315, 20.632], [2.825, 9.39, 13.797], [6.538, 4.958, 13.33], [3.628, 0.59, 17.482], [8.511, 4.227, 15.007], [8.375, 0.809, 15.828], [1.919, 8.616, 16.624], [10.257, 6.717, 19.181]]}, "structure_after_r2SCAN": {"cell_angstrom": [10.5, 10.5, 30.0], "elements": "O O O Si O Si Si Si O O O O O O Si O Si Si O O O O O O Si O Si O O Si Si Si O Si O O O Si Si O O O O O O O O Si O O O Si O Si O O O O O O Si O Si O Si O Si O Si O Si O O O O O O O Hf O O O O O O Hf Hf Hf O Hf O Hf O O Hf O O O O O O O O O O Hf O O Hf O O O O Hf O Hf Hf O O O O Hf O Hf O O Hf O O O Hf Hf O O Hf Hf Hf Hf O Hf Hf O O Hf O Bi Bi Bi O O Bi Bi O O O O Bi O O O O Bi O Bi", "tags": "10100011111111100111100011000101010111110011101110101110000000100111000011211211212212221111122212121121122211221111222221211221111121222221222111111111111111111111", "positions_angstrom": [[5.978, 7.422, 12.109], [4.009, 0.845, 5.953], [0.869, 9.65, 12.105], [4.506, 9.771, 6.068], [3.148, 3.468, 6.42], [2.521, 4.906, 7.016], [3.476, 5.022, 9.961], [8.356, 3.066, 9.22], [3.445, 9.876, 11.284], [8.339, 6.83, 13.353], [1.983, 6.239, 18.798], [0.026, 6.237, 11.886], [2.017, 5.243, 10.583], [8.796, 9.363, 13.037], [7.271, 3.698, 14.125], [4.399, 2.02, 8.313], [7.486, 9.611, 6.259], [5.196, 2.563, 9.599], [10.472, 6.881, 16.975], [5.165, 1.469, 10.764], [5.719, 10.304, 12.637], [7.993, 0.663, 6.118], [10.472, 0.589, 6.502], [8.596, 8.468, 5.845], [4.999, 10.444, 11.226], [7.177, 5.899, 10.815], [9.773, 7.464, 6.4], [3.448, 8.718, 5.356], [9.188, 4.302, 8.53], [2.399, 9.099, 12.292], [3.411, 1.947, 7.015], [7.118, 6.253, 12.448], [0.634, 7.739, 5.511], [9.122, 2.345, 12.12], [2.069, 1.305, 7.673], [2.412, 7.452, 12.078], [7.657, 4.207, 19.362], [9.765, 9.786, 11.81], [8.686, 8.22, 14.16], [9.385, 0.832, 11.636], [2.666, 6.396, 6.308], [0.243, 10.16, 8.898], [9.395, 8.844, 10.524], [4.264, 3.68, 10.289], [10.426, 2.916, 12.883], [9.349, 5.873, 6.328], [5.825, 9.664, 10.066], [1.339, 6.624, 11.107], [1.183, 7.722, 9.91], [8.902, 1.745, 8.396], [6.706, 3.056, 9.179], [9.834, 4.478, 7.041], [4.382, 6.131, 10.677], [0.763, 7.703, 15.839], [8.795, 3.138, 10.757], [1.863, 9.152, 7.196], [10.144, 7.732, 7.977], [6.03, 9.548, 5.486], [9.42, 3.087, 6.236], [0.948, 4.583, 7.19], [9.185, 1.55, 6.796], [3.348, 5.159, 8.374], [5.813, 6.81, 10.523], [7.209, 9.273, 7.822], [2.166, 7.961, 6.082], [2.346, 4.537, 13.54], [10.462, 8.598, 9.31], [7.794, 2.518, 13.096], [1.078, 0.036, 7.558], [4.611, 9.432, 7.665], [5.838, 8.989, 8.62], [5.655, 7.423, 9.008], [10.092, 8.411, 14.953], [0.841, 1.564, 18.418], [1.812, 4.23, 24.475], [5.746, 0.686, 20.869], [0.854, 7.774, 20.857], [4.251, 0.721, 24.525], [1.736, 9.484, 20.389], [8.133, 1.111, 20.087], [1.847, 2.484, 22.518], [7.411, 6.904, 18.335], [1.811, 0.73, 24.471], [7.064, 7.725, 24.476], [7.515, 8.455, 15.233], [5.689, 4.224, 23.002], [0.44, 4.227, 23.0], [8.357, 5.973, 24.1], [0.906, 0.782, 15.656], [3.615, 7.374, 17.796], [0.085, 4.478, 18.255], [7.023, 8.531, 17.238], [4.145, 1.103, 14.783], [4.254, 4.223, 24.526], [5.688, 0.722, 23.003], [9.502, 0.726, 24.527], [1.423, 6.771, 14.698], [1.849, 9.475, 22.517], [8.773, 1.974, 17.456], [9.504, 4.225, 24.525], [5.554, 2.051, 18.56], [3.357, 8.954, 19.208], [9.82, 2.478, 22.71], [2.746, 3.524, 19.042], [8.9, 9.112, 19.752], [8.355, 9.473, 24.101], [9.825, 9.478, 22.712], [4.572, 2.473, 22.712], [9.572, 0.389, 18.896], [0.904, 4.155, 20.876], [7.099, 5.976, 22.516], [9.823, 5.976, 22.706], [0.406, 0.63, 20.812], [4.552, 0.304, 19.194], [6.216, 7.753, 20.862], [6.715, 2.603, 20.168], [8.354, 2.475, 24.102], [4.574, 9.472, 22.709], [7.1, 9.47, 22.518], [7.063, 4.227, 24.472], [1.813, 7.724, 24.469], [1.964, 4.349, 17.261], [1.85, 5.972, 22.513], [5.015, 1.97, 16.353], [0.825, 3.756, 15.724], [4.574, 5.973, 22.709], [0.438, 0.729, 23.002], [6.157, 9.596, 18.768], [2.961, 0.825, 20.319], [4.7, 6.187, 19.02], [7.206, 9.565, 20.494], [1.543, 2.319, 20.189], [9.505, 7.723, 24.522], [5.131, 8.035, 16.77], [0.44, 7.724, 22.997], [5.692, 7.722, 23.002], [3.104, 5.972, 24.098], [3.104, 2.474, 24.101], [4.254, 7.722, 24.526], [6.448, 5.975, 19.906], [3.105, 9.472, 24.1], [7.097, 2.473, 22.519], [7.06, 0.724, 24.472], [1.775, 0.071, 17.186], [6.401, 0.385, 16.195], [8.738, 4.112, 17.293], [2.026, 2.335, 14.502], [3.352, 6.175, 14.218], [3.145, 5.843, 16.477], [8.733, 9.873, 17.267], [0.062, 4.971, 13.712], [4.926, 9.678, 14.439], [5.627, 4.23, 20.868], [0.719, 9.548, 18.638], [6.224, 3.137, 15.233], [3.254, 3.037, 16.297], [2.873, 5.234, 20.506], [2.911, 9.249, 13.8], [6.599, 4.934, 13.253], [3.698, 0.534, 17.377], [8.56, 4.211, 14.93], [8.447, 0.771, 15.713], [1.988, 8.56, 16.548], [10.333, 6.635, 19.096]]}, "run_times": ["melt and quench of 2 cells with the learned potential PET-MAD, 64 runs (164 atoms): 2,056 to 6,137 s each on 4 vCPUs (AMD EPYC, Intel Xeon).", "r²SCAN relaxation, 128 runs (164 atoms): 102 to 1,683 s each on 16 vCPUs (AMD EPYC, Intel Xeon).", "HSE06 single point, 4 runs (164 atoms): 392 to 1,036 s each on 16 vCPUs (AMD EPYC, Intel Xeon)."]}